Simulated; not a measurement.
{"formula": "LaEr3S6", "space_group": "P2_1/m", "property": "orbital make-up of the electronic states", "method": {"name": "r²SCAN, with Löwdin's projections of the states", "program": "our DFT code", "known_error": "In our tests on 61 crystals, our DFT code and VASP agreed within 0.05 eV on a centre and 1 point on a share nine times in ten, but another choice of orbitals often changes a share by 10 to 60% of itself, and typically moves a centre by 0.1 eV, or by 0.3 for an early metal's d and 0.7 for a metal's p."}, "notes": ["Our DFT code projects the states on free atoms' orbitals, made orthogonal by Löwdin's method, and our own script averages over energy, so counts and shares are approximate.", "A shell's centre is the mean energy of the middle 80% of its filled states, over all its element's atoms, and its marks are the means around their 10% and 90% points. Its count includes its share of the bonds, so a formally empty shell has one too.", "The shares of the highest filled and the lowest empty state are means over any states that are degenerate with them. Those within 0.3 eV can differ, since a flatter band nearby can outweigh that state.", "The rest of the states lies in shells that aren't named, such as most elements' outer s, or in no orbital, as between the atoms. Most metals' empty p shells aren't projected on, so their neighbours' counts and shares take in part of that weight.", "The d shells of La and Er are wide enough to take in part of the neighbours' states, so their weight in the filled states can be too high.", "The f shell of La is empty in the free atom, so its count is mixed in from other states, and its weight in the filled states depends much on the projection.", "r²SCAN puts the empty f levels of La too low, so their share of the lowest empty states can be too high.", "The remaining notes are on the crystal's structure and ground state.", "Er is calculated as trivalent, with its 4f electrons held in the core, so their moment and levels are left out. Its PAW file is pslibrary's, regenerated with an added f projector that was set by agreement with VASP.", "The gap in r²SCAN is typically 20 to 30% too narrow, by our tests."], "values": {"filled_shells": {"La 5d": {"electrons_per_atom": 1.7, "centre_eV": null, "lower_mark_eV": null, "upper_mark_eV": -1.2}, "La 4f": {"electrons_per_atom": 0.2, "centre_eV": -1.7, "lower_mark_eV": -4.6, "upper_mark_eV": -0.7}, "Er 5d": {"electrons_per_atom": 1.8, "centre_eV": null, "lower_mark_eV": null, "upper_mark_eV": -1.3}, "S 3p": {"electrons_per_atom": 4.7, "centre_eV": -2.2, "lower_mark_eV": -3.7, "upper_mark_eV": -0.9}}, "shares_within_0.3_eV_of_the_valence_band_top_percent": {"S 3p": 92, "Er 5d": 3, "La 4f": 1, "La 5d": 1, "the rest": 3}, "shares_within_0.3_eV_of_the_conduction_band_bottom_percent": {"La 5d": 41, "Er 5d": 39, "S 3p": 11, "La 4f": 4, "the rest": 6}, "shares_of_the_highest_filled_state_percent": {"S 3p": 96, "Er 5d": 1, "the rest": 3}, "shares_of_the_lowest_empty_state_percent": {"La 5d": 40, "Er 5d": 40, "S 3p": 11, "La 4f": 2, "the rest": 6}}, "structure": {"cell": {"a": 11.032, "b": 3.982, "c": 11.298, "beta": 108.88}, "sites": [["La", "2e", 0.0515, 0.25, 0.196], ["Er", "2e", 0.1613, 0.25, 0.5883], ["Er", "2e", 0.4457, 0.25, 0.3336], ["Er", "2e", 0.6786, 0.25, 0.001], ["S", "2e", 0.1219, 0.25, 0.9634], ["S", "2e", 0.3925, 0.25, 0.556], ["S", "2e", 0.4781, 0.25, 0.1111], ["S", "2e", 0.7287, 0.25, 0.7697], ["S", "2e", 0.8011, 0.25, 0.2514], ["S", "2e", 0.9179, 0.25, 0.5909]], "relaxed_in": "r²SCAN", "starting_structure": "a calculated one from the Materials Project"}, "ground_state": {"method": "r²SCAN", "program": "our DFT code", "energy_above_hull_meV_per_atom": 0, "magnetic_order_without_4f_moments": "none"}, "notes_on_the_results": {"notes": ["Part of La 5d lies far down, among the s bands, which pull its lower mark down to −11.8 eV, and can pull its centre too, which comes out at −3.54 eV, so neither is given as a value.", "Part of Er 5d lies far down, among the s bands, which pull its lower mark down to −11.8 eV, and can pull its centre too, which comes out at −3.72 eV, so neither is given as a value.", "Energies are from the valence-band top, and states are counted down to −12 eV, or −17 for La 5d, Er 5d and S 3p. A shell may have gaps between its marks, so its centre is a mean and needn't be a level. Weight in a distant band can pull a mark far out, and the centre too."]}, "run_times": {"this_property": ["Our DFT code, r²SCAN single point with density of states (20 atoms, 63 k-points, 504-point k-mesh for the density of states): 50 s on 16 vCPUs (AMD EPYC)."]}}